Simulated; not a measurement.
{"property": "adsorption energy", "adsorbate": "Ti(NMe2)4", "adsorbate_name": "tetrakis(dimethylamido)titanium", "adsorbate_formula": "C8H24N4Ti", "surface": "θ-TaN(0001), with a full layer of NH in the places of the next N", "series": ["Adsorption of the compounds M(NMe2)4 on θ-TaN(0001), with a full layer of NH in the places of the next N, changing the central atom M", "Adsorption of Ti(NMe2)4 on NHx-ended nitrides, changing the nitride"], "definition": "The energy of the slab with one adsorbate, less those of the relaxed clean slab and the free adsorbate, so that a negative one means binding. It has no zero-point, thermal or spin–orbit term.", "method": "Plane-wave PAW DFT, with a dipole correction and Gaussian smearing of 0.2 eV, extrapolated to none. r²SCAN+rVV10 relaxed the slabs at a cutoff of 570 eV with a shifted 2×2 mesh, and their energies are single points with a shifted 3×3 mesh. rev-vdW-DF2 and vdW-DF2 each relaxed the lowest structure and its references again, with no search of its own (so a looser form may be lower in it) and with the slab scaled to its own lattice, at 510 eV (570 for vdW-DF2). The free adsorbate is in a box, at Γ with 0.01 eV of smearing, relaxed from a conformer that the learned potential OrbMol chose. The DFT code's cutoffs are the middle of a smooth edge, and its single points have its search for lower electronic states. The slab's runs have no spin, and that with the adsorbate was tested for a magnetic state.", "slab": "The slab was cut from the bulk crystal, with 7 atomic layers, and Ta outermost on both sides. The lowest 3 are held at the bulk's places. Its cell has 48 Ta, 48 N and 12 H, and one adsorbate on one side, which is 1.12 per nm².", "search": "The learned potential PET-MAD with D3 and another learned potential proposed poses from 240 starts and 48 further moves. DFT took a few steps in 10 trials, and went on to relax 4. The search was for the whole molecule, and didn't look for its reactions, whose products may lie much lower. Starts were put in contact, so a barrier may lie between the gas and a structure here.", "known_errors": "This sort of face wasn't checked against measurements. On others r²SCAN+rVV10 mostly bound small adsorbates too strongly, with mean errors of 23% for atoms, radicals and CO on bare metals, 31% for other molecules there and 41% on bare conducting compounds. Against the RPA on its own structures, on Cu, Ru, Mo and TiN, r²SCAN+rVV10 bound molecules more strongly by 0.42 eV on average (44%, in 38 cases), and atoms and radicals by 0.45 eV (12%, in 17). rev-vdW-DF2 did so by 21% and 13%. In 70 random cases, two searches that were at least as thorough as this one differed by over 0.05 eV in five (by up to 1.2 eV, or about 50%), and in a sixth only one of them found a minimum with the molecule whole. So a lower structure is missed in a few per cent or more. In 25 cases, 1.3 to 2 times the area moved the energy by 0.02 eV on average (1%), and 0.19 at most. On ten metallic faces two more held layers moved CO's and O's energies by 0.06 eV on average (2%), and by 0.13 at most.", "notes": ["θ-TaN has the structure of WC, and isn't the usual hexagonal phase, ε. Barrier films are mostly cubic or amorphous. The full, ordered layer is an idealised ending."], "adsorption_energy_eV": {"r²SCAN+rVV10": -0.89, "rev-vdW-DF2": -0.75, "vdW-DF2": -0.79}, "agreement": "The 3 functionals agree on the sign. They span 0.14 eV, or 16% of r²SCAN+rVV10's value.", "log10_of_the_desorption_rate_per_s": {"about": "Only an estimate, which takes the binding energy for the barrier. Its prefactor of 1e16 per second is assumed, and could be off by two or three powers of ten. Each 0.1 eV of error in the energy is about another, and r²SCAN+rVV10 mostly binds too strongly, so the true rate is probably higher, and may lie outside the range. A reaction may come first.", "150 °C": {"r²SCAN+rVV10": 5, "range_over_the_functionals": [5, 7]}, "300 °C": {"r²SCAN+rVV10": 8, "range_over_the_functionals": [8, 9]}}, "in_r²SCAN+rVV10": {"geometry": {"about": "A bond here is a distance within 0.4 Å of the sum of two covalent radii, or 0.3 Å with H.", "binding": "No atom of it is within bonding distance of the surface, and it has no ordinary hydrogen bond.", "pair_that_comes_nearest_to_a_bond_ang": {"adsorbate H to surface H": 1.94}, "height_of_its_lowest_C_over_the_outermost_N_ang": 3.23, "its_most_changed_bonds_free_and_adsorbed_ang": {"Ti–N": [[1.913, 1.932], [1.913, 1.9], [1.913, 1.925], [1.913, 1.911]], "C–H": [[1.091, 1.104], [1.1, 1.092], [1.094, 1.099], [1.09, 1.094]]}, "largest_move_in_the_slab_but_for_H_ang": {"N": 0.02}, "shortest_distance_to_its_periodic_images_ang": 3.16}, "parts_of_the_energy_eV": {"straining_the_slab": 0.02, "straining_the_adsorbate": 0.08, "between_its_periodic_images_without_the_slab": -0.07, "joining_the_two_in_those_shapes": -0.92}, "rVV10's_term_within_the_whole_eV": -0.75, "bader_charges_e": {"net_on_the_adsorbate's_atoms": 0.0}, "dipole_of_the_free_adsorbate_debye": 0.01, "work_function_clean_and_covered_eV": [2.97, 2.93], "other_relaxed_structures": [{"binding": "No atom of it is within bonding distance of the surface, and it has no ordinary hydrogen bond.", "energy_from_the_same_zero_eV": -0.86}], "structure": {"about": "In Å, from the slab's nearest atom, with z along the outward normal.", "cell_ang": [[10.15, 0.0, 0.0], [-5.075, 8.79, 0.0], [0.0, 0.0, 35.0]], "adsorbate": ["Ti -1.48 3.80 3.30", "C 0.10 3.40 5.78", "N -0.88 4.19 5.07", "C -1.34 5.32 5.86", "H 0.98 4.00 6.06", "H -0.32 2.99 6.71", "H 0.44 2.56 5.17", "H -1.81 4.98 6.80", "H -2.07 5.90 5.30", "H -0.50 5.98 6.14", "C 0.13 1.45 2.35", "N 0.01 2.88 2.49", "C 1.30 3.52 2.34", "H 0.62 1.19 1.40", "H 0.75 1.01 3.15", "H -0.85 0.96 2.38", "H 1.21 4.61 2.40", "H 1.75 3.27 1.36", "H 2.01 3.20 3.12", "C -3.55 1.94 4.61", "N -2.95 2.61 3.48", "C -3.60 2.31 2.23", "H -3.03 2.21 5.53", "H -3.51 0.85 4.50", "H -4.61 2.22 4.72", "H -3.14 2.86 1.40", "H -3.54 1.23 1.98", "H -4.67 2.58 2.25", "C -1.12 6.60 2.46", "N -2.04 5.50 2.58", "C -3.41 5.91 2.34", "H -0.10 6.30 2.74", "H -1.07 7.01 1.44", "H -1.40 7.43 3.13", "H -4.09 5.07 2.45", "H -3.72 6.70 3.04", "H -3.53 6.32 1.32"], "nearest_atoms_of_the_slab": ["H 0.00 0.00 0.00", "H -2.50 7.42 0.01", "H 2.60 4.49 0.01", "H -5.08 5.89 0.01", "H -2.45 1.46 0.01", "H 0.04 5.86 0.01", "H -2.43 4.50 0.02", "H -0.04 3.01 0.01", "H -5.07 2.99 0.01", "H 2.59 1.49 0.02", "H 0.04 8.84 0.02", "N 0.03 0.03 -1.01", "N -2.51 7.37 -1.00", "N 2.58 4.44 -1.00", "N -5.05 5.90 -1.01", "N -2.50 1.50 -1.00", "N 0.03 5.90 -1.00", "N 0.03 2.97 -1.00", "N -2.50 4.44 -0.99", "N -5.04 2.97 -1.00", "N 2.57 1.50 -1.00", "N 0.03 8.83 -1.00", "H -2.50 -1.43 0.01", "Ta -3.35 5.90 -2.23", "Ta 1.72 2.97 -2.22", "Ta -3.35 2.97 -2.22", "Ta -0.82 7.36 -2.23"]}}, "as_the_other_functionals_relaxed_it": {"rev-vdW-DF2": {"lattice_longer_by_percent": 0.3, "distance_from_its_H_to_H_ang": 1.99}, "vdW-DF2": {"lattice_longer_by_percent": 2.7, "distance_from_its_H_to_H_ang": 2.04}}, "orbital_levels_from_the_vacuum_eV": {"about": "An empty level within 1.2 eV of the vacuum is left out.", "r²SCAN+rVV10": {"free_adsorbate": {"highest_filled": -4.76, "lowest_empty": -1.29}}}, "runs_below": "They are those on the slab with its adsorbate, and any that ran out of memory. The references' had like inputs, and are left out with their warnings. The first steps were stopped after six on purpose, which the DFT code can call a failure.", "run_times": ["run in the DFT code that needed more memory, 2 runs: 79 to 1,503 s each on 8 vCPUs (AMD EPYC).", "relaxations with a learned potential, and not DFT (145 atoms): 48 s on one shared H100.", "search for poses with the learned potential PET-MAD-S 1.6.0 and D3 (145 atoms): 2,396 s on 16 vCPUs (AMD EPYC).", "r²SCAN+rVV10 first steps from several poses in the DFT code, 3 runs (145 atoms): 1,462 to 2,066 s each on 8 vCPUs (AMD EPYC, Intel Xeon).", "r²SCAN+rVV10 relaxation, 4 runs (145 atoms): 152 to 866 s each on 8 vCPUs (AMD EPYC, Intel Xeon).", "run in the DFT code that needed more memory: 5,238 s on 16 vCPUs (Intel Xeon).", "r²SCAN+rVV10 single point (145 atoms): 7,951 s on 32 vCPUs (Intel Xeon).", "r²SCAN+rVV10 single point, 3 runs (145 atoms): 557 to 688 s each on 16 vCPUs (AMD EPYC, Intel Xeon).", "rev-vdW-DF2 relaxation (145 atoms): 582 s on 8 vCPUs (AMD EPYC).", "rev-vdW-DF2 single point (145 atoms): 129 s on 16 vCPUs (Intel Xeon).", "vdW-DF2 relaxation (145 atoms): 545 s on 8 vCPUs (AMD EPYC).", "vdW-DF2 single point (145 atoms): 239 s on 16 vCPUs (Intel Xeon)."]}